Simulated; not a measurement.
{"material": "amorphous Si₆₀N₄₀ at 2.742 g/cm³", "family": "covalent amorphous films", "design": {"base": "Si", "second": "N", "second_percent": 40, "third": null, "third_percent": 0, "fourth": null, "fourth_percent": 0, "packing": 100}, "nominal_atomic_percent": {"N": 40.0, "Si": 60.0}, "method": "Learned potentials (NEPs) cooled 6 melts of about 100 atoms (starting temperature 3200 to 3600 K) at 5.8 to 89 K/ps, at the design's density. Of several coolings of each, the amorphous one of lowest energy was annealed by the learned potential PET-MAD. The amorphous ones were 6 from NEP89. r²SCAN+rVV10 then relaxed each glass's atoms at 0 K. Springs hindered gas molecules from forming while it was hot, and where there is Si they also hinder any O from bonding to C or H. The density is an input. So fast a quench leaves far more dangling bonds than a real film has, and the composition may really crystallise or unmix. VASP then calculated the cells in r²SCAN+rVV10 at one k-point, without spin. A cell counts as relaxed if no force is over 0.15 eV/Å. A learned potential proposes how the ions follow a strain or a field, and directions in which it slides are pinned. That can leave one cell's modulus a fifth too high. The moduli are Voigt's averages, an upper bound. Neighbours are counted within 0.4 Å of the sum of their covalent radii but not across four-membered rings, and their means are over the atoms other than hydrogen. The mean bond length averages each kind of bond's median, and leaves out bonds to hydrogen. The formation energy is from the elements' crystals and molecules, whose runs had their own cutoff and k-meshes, with no correction. The electrons' responses are plain r²SCAN's. The spectrum is of independent electrons on a finer mesh, with the empty bands raised by HSE06's shift. The index is at 633 nm, from ε∞ in a finite field, with that spectrum's dispersion. A defect's absorption can pull a cell's index below √ε∞.", "check_against_measurements": {"summary": "Against measurements on deposited films, at their measured densities, this method's mean error, and its root-mean-square error in a change, were: Young's modulus 15% high and 31% (9 cases, and 4 with no value); index 31% high and 76% (10 cases, and 7 with no value); dielectric constant κ 4% low and 23% (13 cases, and 1 with no value). Over amorphous materials of all sorts, they were 1% high and 2% for 50 bond lengths, and 1% high and 13% for 53 coordination numbers. The index did no better than predicting no change. No formation energy or thermal conductivity was compared.", "properties": {"Young's modulus": {"bar": "missed, with an error in a change of 31%, against a bar of 22% and 143% for predicting no change", "least_change_taken_as_resolved": "37%"}, "dielectric constant κ": {"bar": "missed, with an error in a change of 23%, against a bar of 15% and 40% for predicting no change", "least_change_taken_as_resolved": "27%"}, "mean bond length": {"bar": "missed, with an error in a change of 2.7% among films, against a bar of 2% and 22% for predicting no change", "least_change_taken_as_resolved": "4%"}, "mean coordination number": {"bar": "missed, with an error in a change of 13% (15% among films), against a bar of 10% and 69% for predicting no change", "least_change_taken_as_resolved": "17%"}}, "failed": {"refractive index": "an error in a change of 76%, against a bar of 3.5% and 18% for predicting no change"}}, "caution": "Some of these results are doubtful; see the notes after them.", "density_g_per_cm3": {"mean": 2.742, "standard_error": 0.0, "cells": 6}, "youngs_modulus_gpa": {"mean": 196.424, "standard_error": 2.369, "cells": 6}, "refractive_index": {"mean": 2.963, "standard_error": 0.027, "cells": 3}, "static_dielectric_constant": {"mean": 13.043, "standard_error": 1.294, "cells": 3}, "mean_coordination": {"mean": 3.61, "standard_error": 0.012, "cells": 6}, "mean_bond_length_angstrom": {"mean": 1.956, "standard_error": 0.005, "cells": 6}, "formation_energy_ev_per_atom": {"mean": -0.628, "standard_error": 0.009, "cells": 6}, "pressure_gpa": {"mean": -1.173, "standard_error": 0.343, "cells": 6}, "reuss_lower_bound_on_youngs_modulus_gpa": 193.357, "neighbours": {"N": {"Si": {"number": 3.021, "median_distance_angstrom": 1.751}}, "Si": {"N": {"number": 2.014, "median_distance_angstrom": 1.751}, "Si": {"number": 1.989, "median_distance_angstrom": 2.371}}}, "notes_on_the_results": {"remarks": ["Cell 3 gave no response to a field. Its ε∞ was very uneven or far too large, as a level in the gap can make it, and is left out.", "Cell 4's response to a field is kept, but is doubtful. Its gap in r²SCAN is under 0.25 eV on the spectrum's finer mesh, and defect levels often inflate such a cell's ε∞, which here is 10.5.", "Where a cell's gap on that mesh is over 0.25 eV, ε∞ is 8.2, 7.7.", "HSE06's highest filled and lowest empty levels at Γ, which may be a defect's, lie 0.83, 1.15, 0.40, 0.29 eV apart in the cells. It puts the six levels on each side of the gap 0.47 eV further apart, on average, than r²SCAN does.", "The cells' own indices are 3.011, 2.925, 2.972.", "These cells' mean spectrum absorbs at the index's wavelength (α is about 70,000 cm⁻¹), so that figure is the real part."]}, "run_times": ["melt and quenches on learned NEPs in LAMMPS, and an anneal on PET-MAD-S 1.6, 6 runs (100 atoms): 3,651 to 5,618 s each on 4 vCPUs (AMD EPYC).", "r²SCAN+rVV10 relaxation in VASP, 6 runs (100 atoms): 301 to 710 s each on 16 vCPUs (AMD EPYC, Intel Xeon).", "r²SCAN response to a field in VASP, 4 runs (100 atoms): 915 to 2,696 s each on 16 vCPUs (AMD EPYC, Intel Xeon).", "r²SCAN+rVV10 force constants in VASP, 4 runs (100 atoms): 397 to 800 s each on 16 vCPUs (AMD EPYC, Intel Xeon).", "r²SCAN+rVV10 elastic constants in VASP, 6 runs (100 atoms): 560 to 1,632 s each on 16 vCPUs (AMD EPYC, Intel Xeon).", "HSE06 levels in VASP, 4 runs (100 atoms): 105 to 241 s each on 16 vCPUs (AMD EPYC, Intel Xeon).", "r²SCAN optical spectrum in VASP, 4 runs (100 atoms): 375 to 1,120 s each on 16 vCPUs (AMD EPYC, Intel Xeon).", "r²SCAN response to a field in VASP (again, by damped steps, as the Born charges had missed their sum rule) (100 atoms): 8,313 s on 16 vCPUs (AMD EPYC)."]}